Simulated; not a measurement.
{"formula": "PbBrF", "space_group": "P4/nmm", "property": "the bulk modulus, at the volume where the RPA's energy is least", "method": {"name": "the RPA on the bulk modulus, starting from the crystal as relaxed in r²SCAN", "program": "VASP 6.6.1; our DFT code", "in_general": "Exact exchange plus correlation in the random-phase approximation (RPA), on r²SCAN's orbitals (usually PBEsol's with Na), at five volumes, without vibrations. The ground state's method gives the curve's shape. Against measurements listed by Goldzak et al. (2022) and Levämäki et al. (2014), it missed on average by 2% for seven simple insulators, 4% for ten nonmagnetic transition metals and 7% for five soft metals. r²SCAN missed by 3, 8 and 6%. VASP gives the exchange and correlation energies, or our DFT code for a soft metal, and the other repeats them only in a separate check. Our own scripts choose the cells, combine and extrapolate the runs, and fit the curve.", "caveats": ["The error is judged from the energies' scatter and their changes with the settings, and from the error of the volume, on which a modulus depends steeply. It leaves out the RPA's own error."]}, "notes": ["VASP calculated the energy by the RPA, with exact exchange, on r²SCAN's orbitals, at 20.38, 21.43, 22.53, 23.68 and 24.90 Å³ per atom. The cell's shape changes as it does under a slight pressure in r²SCAN. At each volume, r²SCAN relaxed the atoms.", "The exact exchange has a correction for the frozen outer core of Pb, from separate runs with and without those shells in the valence.", "The error is judged from the energies' scatter and their changes with the settings, and from the error of the volume, on which a modulus depends steeply. It leaves out the RPA's own error. The calculations went as far as 32 k-points, with reduced cutoffs on the finest mesh."], "caution": "Some of these results are doubtful; see the notes after them.", "structure": {"origin_choice": 2, "cell": {"a": 4.177, "c": 7.746}, "sites": [["Pb", "2c", 0.25, 0.25, 0.1886], ["Br", "2c", 0.25, 0.25, 0.6535], ["F", "2a", 0.75, 0.25, 0]], "relaxed_in": "r²SCAN", "starting_structure": "a measured one from the Crystallography Open Database"}, "values": {"bulk_modulus_by_the_RPA_in_GPa": null}, "notes_on_the_results": {"notes": ["Bulk modulus by the RPA: 48 ± 10 GPa, at zero pressure and without vibrations. That is at 21.88 Å³ per atom, where its energy is least.", "This result is too unsure to count as a result, since its error is over 15% of the modulus.", "From the same cells r²SCAN gives 33 GPa, at its own 22.53 Å³ per atom, and 52 at the RPA's volume.", "Both methods' values here are for a cell whose shape is free, which is Reuss's bound. This crystal yields unevenly, so in r²SCAN Hill's mean, which a ground state's stiffness gives, is about 22% higher. That difference comes from the definition, and not from the method.", "At those volumes the RPA's energy lies 21, 0, 2, 15 and 29 meV per atom above the lowest of them, and r²SCAN's figures are 38, 8, 0, 4 and 12.", "r²SCAN's curve is scaled and tilted to fit the RPA's energies, which scatter about it by 1.1 meV per atom. The symmetry is kept, so nothing here tests whether the crystal is stable."]}, "run_times": {"this_calculation": ["Our DFT code, r²SCAN relaxation in a fixed cell, 9 runs (6 atoms, 294 k-points): from 7 s (1 step) to 12 s (4 steps) on 4 vCPUs (AMD EPYC), summing to 83 s."]}}